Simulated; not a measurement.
{"formula": "Sr3In2F12", "space_group": "P4/mbm", "property": "orbital make-up of the electronic states", "method": {"name": "r²SCAN, with Löwdin's projections of the states", "program": "our DFT code", "known_error": "In our tests on 61 crystals, our DFT code and VASP agreed within 0.05 eV on a centre and 1 point on a share nine times in ten, but another choice of orbitals often changes a share by 10 to 60% of itself, and typically moves a centre by 0.1 eV, or by 0.3 for an early metal's d and 0.7 for a metal's p."}, "notes": ["Our DFT code projects the states on free atoms' orbitals, made orthogonal by Löwdin's method, and our own script averages over energy, so counts and shares are approximate.", "A shell's centre is the mean energy of the middle 80% of its filled states, over all its element's atoms, and its marks are the means around their 10% and 90% points. Its count includes its share of the bonds, so a formally empty shell has one too.", "What a shell has below the lowest energy that is counted, as in the 2s bands of N, O and F, is left out, so its count can be short.", "Energies are from the valence-band top, and states are counted down to −12 eV, or −17 for In 5s. A shell may have gaps between its marks, so its centre is a mean and needn't be a level. Weight in a distant band can pull a mark far out, and the centre too.", "The shares of the highest filled and the lowest empty state are means over any states that are degenerate with them. Those within 0.3 eV can differ, since a flatter band nearby can outweigh that state.", "The empty d shell of Sr is projected on for the shares, and not for the counts.", "The d shell of Sr is wide enough to take in part of the neighbours' states, so its weight in the filled states can be too high.", "These states are calculated without spin–orbit coupling, which would split In 5p.", "The remaining notes are on the crystal's structure and ground state.", "The gap of a halide in r²SCAN is typically 25 to 35% too narrow, by our tests."], "caution": "Some of these results are doubtful; see the notes after them.", "values": {"filled_shells": {"In 5s": {"electrons_per_atom": 0.4, "centre_eV": -4.31, "lower_mark_eV": -4.6, "upper_mark_eV": -3.5}, "In 5p": {"electrons_per_atom": 0.5, "centre_eV": -2.73, "lower_mark_eV": -3.3, "upper_mark_eV": -1.6}, "F 2p": {"electrons_per_atom": 5.7, "centre_eV": -1.47, "lower_mark_eV": -3.2, "upper_mark_eV": -0.3}}, "shares_within_0.3_eV_of_the_valence_band_top_percent": {"F 2p": 98, "Sr 4d": 1, "the rest": 1}, "shares_within_0.3_eV_of_the_conduction_band_bottom_percent": {"In 5s": 41, "F 2p": 12, "In 5p": 2, "Sr 4d": 1, "the rest": 43}, "shares_of_the_highest_filled_state_percent": {"F 2p": 99}, "shares_of_the_lowest_empty_state_percent": {"In 5s": 40, "F 2p": 10, "In 5p": 1, "Sr 4d": 1, "the rest": 48}}, "structure": {"cell": {"a": 9.121, "c": 5.453}, "sites": [["Sr", "2a", 0, 0, 0], ["Sr", "4h", 0.1786, 0.6786, 0.5], ["In", "4g", 0.3647, 0.8647, 0], ["F", "4f", 0, 0.5, 0.2384], ["F", "4g", 0.1949, 0.6949, 0], ["F", "16l", 0.0587, 0.2162, 0.264]], "relaxed_in": "r²SCAN", "starting_structure": "a calculated one from the Open Quantum Materials Database"}, "ground_state": {"method": "r²SCAN", "program": "our DFT code", "energy_above_hull_meV_per_atom": 16, "magnetic_order": "none"}, "notes_on_the_results": {"notes": ["The rest of the states lies in shells that aren't named, such as most elements' outer s, or in no orbital, as between the atoms. At the conduction-band bottom it is so large that the named shells are a poor description. Most metals' empty p shells aren't projected on, so their neighbours' counts and shares take in part of that weight."]}, "run_times": {"this_property": ["Our DFT code, r²SCAN single point with density of states, 2 runs (34 atoms, 45 k-points, 360-point k-mesh for the density of states): 42 to 47 s each on 16 vCPUs (AMD EPYC).", "Of these, the runs added for the analysis of the shells (methods run: r²SCAN) used 13 vCPU-minutes.", "Of these, the runs added for the analysis of the band edges (methods run: r²SCAN) used 11 vCPU-minutes.", "A calculation may also rest on runs that weren't added for it."]}}